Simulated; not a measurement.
{"material": "amorphous SiO₂/largely crystalline HfO₂ with an oxide layer of 50% Nb and 50% Tm", "family": "dipole layers between amorphous silica and largely crystalline hafnia", "design": {"dopant": "Tm", "codopant": "Nb", "share": 50}, "added_cations_1e14_per_cm2": {"Nb": 3.63, "Tm": 3.63}, "method": "Learned potentials made this structure. NEP89 quenched the two films, and PET-MAD relaxed them, and then, with every mass set to 25 u, melted the middle of the stack at 5000 K, held it at 3200 K for 4.5 ps, cooled it to 1400 K in 9 ps and then to 100 K, and relaxed it. r²SCAN in our DFT code at 500 eV (PAW, Γ point, dipole correction) then relaxed it for up to 12 steps, towards 0.12 eV/Å. Atoms tagged 0 stayed where the potentials put them, and those tagged 2 moved as one body. The undoped stacks' and crystalline oxides' values were calculated beforehand in our DFT code, with the same PAW files. A threshold shift is the vacuum step of a blank, which is the same stack with a layer of HfO₂, less this stack's. The learned potential is poor for open 4f shells, so it melted Lu in place of Tm, and only the DFT relaxation tells the two apart. There Tm is trivalent, with its 4f electrons held in the core, so their levels are left out of the gap.", "check_against_measurements": "This method missed its check: for six elements, differences between mean shifts were 0.32 V off, where 0.25 was allowed and predicting no change gives 0.44. That supports a large change's direction, and not its size. The other quantities are unchecked. No measured shift was compared for Nb. No measured shift was compared for Tm.", "limits": "There is no silicon channel, gate metal or fixed charge, and the layer was put at the interface by hand. The potentials have no explicit long-range electrostatics. PET-MAD's energies favour large dipoles more than r²SCAN's do, so it probably exaggerates differences between layers. The slab's free faces can set its gap. The melt's height is fixed by an assumed volume for each oxide, which the added thickness mostly repeats.", "note": "This is one small glass. Its step scatters from glass to glass by 0.6 to 1.2 V, depending on the layer, so only the mean of many is a prediction. A state's shares are as our DFT code divides it among the atoms, and another division would give other shares.", "caution": "Some of these results are doubtful; see the notes after them.", "zero_of_the_shifts": "The blank only adds HfO₂ to HfO₂, which should shift nothing, yet its vacuum step lies 0.26 ± 0.05 V from that of the stack with no layer, for an unknown cause. So the zero of these shifts is unsure by about that much, and those from the blank were mostly more negative than the measured ones. This layer's mean shift is negative from the blank and positive from the stack with no layer, so the calculation doesn't show which way it moves a threshold.", "threshold_shift_of_all_cells_V": {"mean": -0.153, "standard_error": 0.073, "cells": 128, "mean_from_the_stack_with_no_layer": 0.112}, "r2SCAN": {"vacuum_step_hafnia_less_silica_eV": -0.928, "slab_gap_eV": 2.97, "highest_filled_state_shares": {"O": 0.94, "Si": 0.0, "Hf": 0.06, "Nb": 0.0, "Tm": 0.0}, "lowest_empty_state_shares": {"O": 0.3, "Si": 0.01, "Hf": 0.03, "Nb": 0.65, "Tm": 0.01}, "threshold_shift_V": -0.747, "largest_force_left_eV_per_angstrom": 0.072, "dopants": {"Nb": {"effective_coordination_number": 4.86, "oxygen_bond_angstrom": 1.916, "share_of_its_oxygens_on_Si": 0.35, "share_of_its_oxygens_on_Hf": 0.55}, "Tm": {"effective_coordination_number": 5.54, "oxygen_bond_angstrom": 2.224, "share_of_its_oxygens_on_Si": 0.17, "share_of_its_oxygens_on_Hf": 0.78}}, "Si_O_Si_bridges": 42, "oxygens_on_one_Si": 12, "O_O_bonds": 0}, "structure_from_the_learned_potentials": {"cell_angstrom": [10.5, 10.5, 30.0], "elements": "O O O Si O O O Si Si Si O O O O Si O O O O O O O O O O Si Si O O O Si Si O Si O O Si O O O Si Si Si O Si O O Si O O O O O O O O Si O Si O O Si Si O Si O Si Si O Si O O O Hf O O Hf O O Hf O O O Hf O O Hf Hf Hf O O Hf Hf O O O Hf Hf O O O O O O O Hf O Hf Hf Hf O O O O O O O Hf O O Hf O O Hf O Hf O O O Hf Hf O Hf O O O O O O O O Hf Hf O O Nb O O Tm Nb Tm O Nb O O O O O Tm Nb O O Tm O O O O O", "tags": "100111011010110110000010100110101110001000001010011100100010110000110111221221111112122221112211212222122111121212221111221121111111212112222121111111111111111111111111", "positions_angstrom": [[2.124, 4.676, 12.58], [8.244, 7.063, 5.403], [1.873, 1.411, 7.222], [2.159, 4.65, 10.968], [7.07, 9.854, 12.63], [2.208, 6.162, 10.408], [1.326, 9.439, 7.491], [6.83, 6.368, 11.056], [10.258, 2.902, 9.812], [7.905, 9.722, 8.698], [4.411, 7.952, 15.208], [9.821, 8.393, 6.681], [3.585, 5.26, 14.785], [1.438, 7.843, 15.271], [4.308, 3.884, 6.611], [9.689, 10.353, 12.557], [5.757, 3.002, 10.508], [9.495, 9.501, 9.028], [7.973, 9.884, 5.488], [5.726, 4.216, 5.888], [7.394, 2.097, 5.755], [3.8, 10.243, 7.716], [0.366, 1.859, 13.548], [7.485, 3.846, 7.805], [7.392, 5.935, 9.585], [7.238, 3.66, 6.192], [0.405, 1.994, 6.972], [1.098, 3.718, 10.209], [5.722, 5.331, 11.643], [1.698, 5.361, 7.958], [6.19, 9.443, 11.328], [2.68, 9.256, 8.339], [3.564, 4.002, 10.633], [2.99, 9.881, 11.45], [10.13, 1.787, 10.959], [7.784, 0.582, 7.818], [1.443, 4.853, 6.428], [3.001, 4.612, 5.917], [0.799, 4.711, 15.985], [8.394, 4.509, 5.413], [8.338, 4.94, 8.662], [3.43, 1.327, 7.612], [1.965, 6.646, 8.897], [0.536, 7.417, 8.954], [5.755, 3.735, 11.994], [4.382, 4.26, 8.215], [9.155, 4.085, 9.766], [0.031, 8.687, 8.084], [7.431, 8.528, 7.66], [2.521, 9.527, 9.939], [2.79, 8.781, 12.648], [4.682, 8.592, 17.776], [0.649, 3.451, 6.335], [0.347, 5.81, 5.624], [6.97, 9.935, 9.984], [4.195, 2.248, 6.524], [9.213, 5.822, 5.939], [9.158, 5.789, 7.566], [5.472, 8.056, 16.446], [9.852, 1.128, 6.091], [8.689, 6.172, 15.145], [0.3, 0.969, 12.197], [8.248, 0.815, 6.264], [3.086, 7.684, 8.279], [8.273, 8.459, 6.244], [10.147, 2.132, 8.367], [8.436, 9.995, 13.576], [4.462, 3.288, 9.54], [3.798, 1.894, 9.084], [3.198, 4.135, 13.693], [8.908, 8.696, 14.339], [6.135, 7.823, 11.125], [9.214, 1.032, 22.321], [5.29, 9.868, 23.022], [7.138, 5.851, 19.033], [4.017, 2.726, 24.22], [5.49, 6.189, 22.709], [1.769, 2.463, 21.113], [9.569, 7.913, 22.027], [10.0, 2.603, 18.052], [9.603, 9.621, 17.062], [0.726, 1.248, 18.98], [6.898, 2.808, 20.188], [2.91, 7.751, 23.966], [6.286, 1.444, 16.811], [1.122, 4.402, 22.526], [5.384, 2.656, 22.679], [7.844, 0.989, 23.857], [0.452, 6.398, 22.509], [2.823, 10.391, 15.319], [1.833, 6.114, 20.535], [2.457, 0.654, 20.346], [2.67, 4.405, 23.829], [3.471, 9.706, 24.414], [8.944, 3.7, 22.036], [7.29, 6.532, 21.707], [0.052, 2.6, 22.786], [7.592, 0.772, 20.311], [6.089, 8.137, 23.511], [6.938, 5.976, 24.207], [3.876, 4.309, 22.184], [6.404, 4.374, 22.302], [4.351, 4.141, 19.538], [8.804, 9.51, 23.82], [1.216, 8.346, 23.056], [2.75, 4.647, 16.487], [3.509, 1.631, 19.002], [7.874, 4.822, 20.568], [2.519, 4.189, 20.425], [8.065, 7.61, 23.381], [4.932, 7.166, 19.923], [9.213, 2.659, 24.339], [0.668, 7.746, 18.69], [1.539, 2.735, 24.391], [1.64, 6.16, 24.27], [1.194, 0.743, 22.851], [9.328, 6.45, 17.516], [0.076, 9.713, 18.871], [9.027, 4.212, 18.759], [7.239, 9.323, 18.6], [10.301, 9.839, 22.258], [3.944, 7.779, 22.308], [5.829, 0.645, 19.4], [7.696, 10.397, 16.921], [6.228, 0.046, 24.597], [0.076, 5.832, 19.001], [1.232, 9.574, 20.692], [2.12, 9.848, 18.31], [9.643, 4.116, 13.678], [7.839, 5.188, 16.983], [5.338, 2.438, 18.477], [3.917, 9.628, 20.253], [7.976, 4.302, 23.704], [9.261, 10.035, 20.386], [6.507, 0.928, 22.293], [1.23, 4.109, 18.726], [9.734, 5.727, 20.745], [6.738, 2.741, 24.187], [9.368, 6.035, 23.717], [3.894, 0.93, 22.343], [4.095, 6.017, 24.228], [5.189, 5.724, 18.512], [2.769, 1.125, 23.99], [6.554, 9.353, 21.219], [6.859, 4.61, 15.061], [2.84, 8.745, 14.579], [0.604, 1.965, 16.422], [4.509, 3.408, 13.038], [9.915, 7.811, 15.901], [0.318, 3.162, 14.929], [7.017, 2.495, 15.112], [8.879, 3.268, 16.226], [5.628, 9.026, 19.624], [6.633, 9.048, 15.989], [8.085, 0.656, 14.737], [3.26, 6.09, 17.799], [8.56, 1.273, 18.473], [3.708, 2.992, 16.965], [2.757, 7.95, 19.301], [8.121, 5.152, 13.726], [1.861, 0.524, 11.864], [7.085, 3.394, 12.865], [2.494, 1.095, 17.108], [8.026, 6.259, 12.173], [2.307, 3.135, 14.645], [4.649, 10.071, 11.418], [6.179, 4.059, 17.573], [6.088, 6.582, 16.789]]}, "structure_after_r2SCAN": {"cell_angstrom": [10.5, 10.5, 30.0], "elements": "O O O Si O O O Si Si Si O O O O Si O O O O O O O O O O Si Si O O O Si Si O Si O O Si O O O Si Si Si O Si O O Si O O O O O O O O Si O Si O O Si Si O Si O Si Si O Si O O O Hf O O Hf O O Hf O O O Hf O O Hf Hf Hf O O Hf Hf O O O Hf Hf O O O O O O O Hf O Hf Hf Hf O O O O O O O Hf O O Hf O O Hf O Hf O O O Hf Hf O Hf O O O O O O O O Hf Hf O O Nb O O Tm Nb Tm O Nb O O O O O Tm Nb O O Tm O O O O O", "tags": "100111011010110110000010100110101110001000001010011100100010110000110111221221111112122221112211212222122111121212221111221121111111212112222121111111111111111111111111", "positions_angstrom": [[2.214, 4.606, 12.544], [8.244, 7.063, 5.403], [1.873, 1.411, 7.222], [2.214, 4.637, 10.936], [7.109, 9.696, 12.586], [2.227, 6.158, 10.401], [1.326, 9.439, 7.491], [6.853, 6.334, 11.031], [10.297, 2.92, 9.796], [7.905, 9.722, 8.698], [4.689, 7.73, 14.901], [9.821, 8.393, 6.681], [3.733, 5.057, 14.708], [1.69, 7.612, 15.116], [4.308, 3.884, 6.611], [9.7, 10.248, 12.302], [5.825, 2.974, 10.403], [9.495, 9.501, 9.028], [7.973, 9.884, 5.488], [5.726, 4.216, 5.888], [7.394, 2.097, 5.755], [3.8, 10.243, 7.716], [0.333, 1.676, 13.505], [7.485, 3.846, 7.805], [7.353, 5.916, 9.536], [7.238, 3.66, 6.192], [0.405, 1.994, 6.972], [1.157, 3.72, 10.151], [5.848, 5.242, 11.701], [1.698, 5.361, 7.958], [6.189, 9.363, 11.301], [2.68, 9.256, 8.339], [3.637, 4.028, 10.606], [3.021, 9.843, 11.419], [10.198, 1.802, 10.93], [7.784, 0.582, 7.818], [1.443, 4.853, 6.428], [3.001, 4.612, 5.917], [0.915, 4.632, 15.772], [8.394, 4.509, 5.413], [8.338, 4.94, 8.662], [3.43, 1.327, 7.612], [1.965, 6.646, 8.897], [0.536, 7.417, 8.954], [5.862, 3.621, 11.921], [4.382, 4.26, 8.215], [9.187, 4.104, 9.757], [0.031, 8.687, 8.084], [7.431, 8.528, 7.66], [2.518, 9.539, 9.916], [2.828, 8.643, 12.497], [4.93, 8.334, 17.501], [0.649, 3.451, 6.335], [0.347, 5.81, 5.624], [6.96, 9.893, 9.972], [4.195, 2.248, 6.524], [9.213, 5.822, 5.939], [9.158, 5.789, 7.566], [5.712, 7.794, 16.172], [9.852, 1.128, 6.091], [8.836, 6.011, 14.919], [0.328, 0.881, 12.108], [8.248, 0.815, 6.264], [3.086, 7.684, 8.279], [8.273, 8.459, 6.244], [10.147, 2.132, 8.367], [8.552, 9.835, 13.409], [4.493, 3.277, 9.513], [3.798, 1.894, 9.084], [3.304, 3.975, 13.601], [9.143, 8.56, 14.128], [6.079, 7.748, 11.082], [9.47, 0.734, 22.015], [5.547, 9.57, 22.716], [7.354, 5.548, 18.758], [4.273, 2.428, 23.914], [5.746, 5.891, 22.403], [2.012, 2.186, 20.836], [9.825, 7.622, 21.721], [10.224, 2.312, 17.84], [9.847, 9.408, 16.808], [0.933, 0.982, 18.765], [7.118, 2.514, 19.913], [3.166, 7.453, 23.66], [6.449, 1.137, 16.599], [1.378, 4.104, 22.22], [5.64, 2.358, 22.373], [8.1, 0.691, 23.552], [0.709, 6.1, 22.203], [3.087, 10.171, 15.099], [2.078, 5.828, 20.26], [2.714, 0.356, 20.076], [2.926, 4.106, 23.523], [3.727, 9.408, 24.108], [9.207, 3.402, 21.727], [7.556, 6.227, 21.406], [0.308, 2.302, 22.48], [7.836, 0.446, 20.021], [6.345, 7.839, 23.205], [7.195, 5.678, 23.901], [4.132, 4.011, 21.878], [6.66, 4.076, 21.996], [4.606, 3.873, 19.279], [9.06, 9.212, 23.514], [1.472, 8.048, 22.75], [2.855, 4.375, 16.374], [3.745, 1.389, 18.766], [8.136, 4.539, 20.276], [2.771, 3.901, 20.153], [8.321, 7.312, 23.075], [5.191, 6.874, 19.636], [9.469, 2.361, 24.033], [0.943, 7.474, 18.36], [1.795, 2.436, 24.086], [1.896, 5.862, 23.964], [1.45, 0.445, 22.545], [9.511, 6.245, 17.307], [0.344, 9.424, 18.588], [9.3, 3.963, 18.488], [7.496, 9.101, 18.361], [10.557, 9.541, 21.952], [4.2, 7.481, 22.002], [6.052, 0.354, 19.164], [7.928, 10.164, 16.642], [6.484, -0.252, 24.291], [0.33, 5.575, 18.697], [1.499, 9.25, 20.404], [2.381, 9.628, 18.073], [9.818, 4.049, 13.411], [8.048, 4.98, 16.741], [5.592, 2.157, 18.256], [4.183, 9.345, 19.994], [8.232, 4.004, 23.399], [9.522, 9.739, 20.083], [6.763, 0.629, 21.987], [1.525, 3.856, 18.396], [9.997, 5.447, 20.438], [6.994, 2.443, 23.882], [9.625, 5.737, 23.411], [4.15, 0.631, 22.038], [4.351, 5.719, 23.922], [5.406, 5.435, 18.236], [3.025, 0.827, 23.684], [6.82, 9.032, 20.94], [7.042, 4.44, 14.844], [3.065, 8.516, 14.394], [0.836, 1.834, 16.236], [4.61, 3.236, 12.927], [10.139, 7.574, 15.669], [0.37, 3.08, 14.768], [7.098, 2.329, 14.96], [9.085, 3.06, 15.949], [5.883, 8.742, 19.338], [6.915, 8.753, 15.751], [8.224, 0.487, 14.576], [3.473, 5.843, 17.592], [8.742, 1.036, 18.189], [3.929, 2.759, 16.726], [3.003, 7.674, 19.087], [8.25, 5.018, 13.487], [1.911, 0.483, 11.848], [7.222, 3.212, 12.695], [2.708, 0.895, 16.853], [8.133, 6.272, 12.04], [2.388, 2.946, 14.48], [4.677, 10.043, 11.405], [6.438, 3.753, 17.279], [6.298, 6.318, 16.539]]}, "notes_on_the_results": {"known_limit": "Where our DFT code holds a lanthanide's 4f shell in the core, it uses pslibrary's PAW files with an added f projector. That projector was set by agreement with VASP, so a repeat in VASP isn't wholly independent. "}, "run_times": ["melt and quench of 2 cells with the learned potential PET-MAD, 64 runs (168 atoms): 2,195 to 6,364 s each on 4 vCPUs (AMD EPYC, Intel Xeon).", "r²SCAN relaxation in our DFT code, 128 runs (168 atoms): 156 to 834 s each on 16 vCPUs (AMD EPYC, Intel Xeon).", "HSE06 single point in our DFT code, 4 runs (168 atoms): 662 to 961 s each on 16 vCPUs (AMD EPYC)."]}